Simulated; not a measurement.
{"material": "amorphous Ta₆₆Zn₃₄ oxide", "family": "optical oxide films and glasses", "design": {"base": "Ta", "second": "Zn", "second_percent": 34, "third": null, "third_percent": 0, "fourth": null, "fourth_percent": 0}, "nominal_atomic_percent": {"O": 66.56, "Ta": 22.07, "Zn": 11.37}, "method": "One cell of this glass, which learned potentials quenched from the melt and DFT then relaxed. One cell's values scatter about the glass's. Springs kept the hot anions from pairing. So fast a quench leaves more disorder than a real glass has, and the composition may really crystallise or unmix. VASP then calculated the cells in r²SCAN+rVV10 at one k-point, without spin. A cell counts as relaxed if no force is over 0.15 eV/Å. A learned potential proposes how the ions follow a strain or a field, and directions in which it slides are pinned. That can leave one cell's modulus a fifth too high. The moduli are Voigt's averages, an upper bound. Neighbours are counted within 1.32 times the cation's usual distance to its three nearest anions, and their means are over the cations. The mean bond length averages each kind of bond's median. The formation energy is from the elements' crystals and molecules, whose runs had their own cutoff and k-meshes, with no correction. The electrons' responses are plain r²SCAN's. The spectrum is of independent electrons on a finer mesh, with the empty bands raised by HSE06's shift. Tauc's line is fitted where α is 30,000 to 200,000 per cm, and no gap is given where it ends well below the cells' lowest transitions. The index is at 633 nm, from ε∞ in a finite field, with that spectrum's dispersion.", "check_against_measurements": {"summary": "Against measurements on dense films and bulk glasses of oxides and oxynitrides, this method's mean error, and its root-mean-square error in a change, were: density 1% low and 5% (45 cases); Young's modulus 18% low and 21% (29 cases); index 1% high and 3% (34 cases); dielectric constant κ 3% low and 37% (76 cases); Tauc gap 13% low and 23% (31 cases, and 1 with no value). Over amorphous materials of all sorts, they were 1% high and 2% for 50 bond lengths, and 1% high and 13% for 53 coordination numbers. No formation energy or thermal conductivity was compared.", "properties": {"density": {"bar": "met", "least_change_taken_as_resolved": "12%"}, "Young's modulus": {"bar": "missed, with an error in a change of 21% (23% among films), against a bar of 11% and 64% for predicting no change", "least_change_taken_as_resolved": "26%"}, "refractive index": {"bar": "missed, with an error in a change of 4.1% among films, against a bar of 3.5% and 19% for predicting no change", "least_change_taken_as_resolved": "7%"}, "dielectric constant κ": {"bar": "missed, with an error in a change of 37% (45% among films), against a bar of 15% and 90% for predicting no change", "least_change_taken_as_resolved": "57%"}, "Tauc gap": {"bar": "missed, with an error in a change of 23%, against a bar of 9% and 39% for predicting no change", "least_change_taken_as_resolved": "26%"}, "mean bond length": {"bar": "missed, with an error in a change of 2.7% among films, against a bar of 2% and 22% for predicting no change", "least_change_taken_as_resolved": "4%"}, "mean coordination number": {"bar": "missed, with an error in a change of 13% (15% among films), against a bar of 10% and 69% for predicting no change", "least_change_taken_as_resolved": "17%"}}}, "atoms_in_the_cell": {"O": 67, "Ta": 22, "Zn": 12}, "density_g_per_cm3": 6.773, "youngs_modulus_gpa": 69.084, "mean_coordination": 5.088, "mean_bond_length_angstrom": 1.959, "formation_energy_ev_per_atom": -2.646, "static_dielectric_constant": 15.109, "refractive_index": 1.999, "tauc_gap_ev": 4.701, "bulk_modulus_gpa": 59.104, "shear_modulus_gpa": 26.465, "electronic_dielectric_constant": 3.847, "hse06_gap_between_levels_at_gamma_ev": 4.586, "failures": [], "structure_from_the_learned_potential": {"cubic_cell_side_angstrom": 11.311, "positions_angstrom": {"O": [[0.726, 7.634, 8.0], [5.845, 7.043, 10.607], [2.451, 9.907, 8.127], [7.872, 7.106, 5.585], [10.581, 6.984, 4.67], [3.924, 1.533, 9.459], [2.858, 2.655, 2.138], [5.802, 3.904, 4.031], [7.552, 11.052, 2.649], [9.19, 6.894, 9.117], [11.27, 11.035, 7.257], [4.551, 4.9, 6.231], [9.446, 2.092, 6.284], [1.114, 9.712, 1.303], [1.848, 1.412, 7.737], [0.518, 4.568, 5.479], [8.375, 4.309, 9.599], [8.419, 10.797, 8.534], [3.227, 6.798, 8.558], [2.156, 6.669, 5.747], [1.676, 5.072, 3.012], [9.053, 4.917, 7.017], [4.244, 1.552, 4.009], [9.349, 2.025, 9.407], [9.107, 10.287, 5.862], [7.384, 5.341, 2.525], [1.539, 9.296, 5.868], [11.166, 3.289, 7.887], [9.435, 2.58, 0.831], [2.417, 3.854, 7.888], [6.643, 6.303, 8.047], [2.136, 11.131, 4.115], [4.986, 9.797, 9.881], [6.747, 1.645, 10.172], [4.173, 8.128, 6.444], [0.302, 7.761, 11.138], [9.522, 8.966, 1.189], [6.345, 8.205, 1.761], [2.7, 3.268, 4.936], [1.075, 1.712, 10.557], [3.835, 8.236, 0.978], [7.188, 9.775, 11.284], [7.296, 2.725, 7.704], [10.519, 0.172, 0.293], [4.437, 4.991, 1.793], [6.825, 4.035, 0.242], [0.441, 5.423, 9.621], [3.617, 11.266, 6.356], [4.938, 2.207, 6.734], [5.049, 10.902, 1.505], [0.631, 1.452, 2.482], [1.598, 7.658, 3.194], [5.257, 7.104, 3.997], [2.324, 6.072, 0.483], [10.668, 9.553, 3.881], [0.609, 3.72, 0.925], [8.173, 8.458, 3.501], [6.43, 9.796, 6.395], [2.792, 3.825, 10.651], [5.749, 0.326, 8.07], [9.594, 8.212, 6.994], [6.236, 2.194, 2.119], [10.6, 9.422, 9.556], [6.729, 1.078, 4.981], [1.036, 1.577, 5.385], [5.267, 4.093, 9.054], [5.157, 10.448, 4.249]], "Ta": [[11.042, 7.062, 9.461], [8.323, 6.572, 7.355], [6.113, 4.102, 2.052], [9.23, 3.113, 7.779], [7.772, 9.427, 1.784], [0.969, 6.25, 4.376], [8.204, 2.816, 10.713], [9.845, 9.981, 7.82], [5.728, 2.335, 8.596], [2.322, 2.473, 9.347], [5.536, 0.033, 6.061], [1.163, 3.216, 6.573], [2.48, 8.185, 7.292], [10.933, 9.659, 0.2], [1.714, 11.139, 6.344], [4.586, 3.295, 5.254], [2.342, 4.391, 1.341], [9.489, 8.627, 4.876], [5.392, 8.661, 11.302], [2.247, 1.67, 3.686], [5.705, 0.474, 2.894], [11.252, 1.936, 0.815]], "Zn": [[2.377, 5.646, 9.842], [5.539, 8.7, 5.076], [4.617, 6.955, 2.195], [6.831, 10.845, 9.605], [6.699, 5.42, 10.001], [7.203, 6.605, 3.863], [8.504, 0.716, 5.489], [3.942, 10.926, 8.755], [1.903, 7.813, 1.202], [4.048, 6.484, 5.308], [1.208, 9.577, 3.391], [4.737, 5.729, 8.022]]}}, "structure_relaxed_by_dft": {"cubic_cell_side_angstrom": 11.269, "positions_angstrom": {"O": [[0.706, 7.61, 7.929], [5.796, 7.022, 10.58], [2.431, 9.878, 8.076], [7.832, 7.096, 5.56], [10.52, 6.962, 4.661], [3.892, 1.524, 9.451], [2.872, 2.617, 2.079], [5.818, 3.895, 4.017], [7.612, 11.062, 2.678], [9.075, 6.896, 9.117], [11.247, 11.022, 7.248], [4.526, 4.838, 6.2], [9.45, 2.151, 6.262], [1.115, 9.706, 1.299], [1.881, 1.406, 7.663], [0.487, 4.533, 5.452], [8.357, 4.285, 9.556], [8.391, 10.862, 8.5], [3.187, 6.767, 8.518], [2.133, 6.628, 5.727], [1.666, 5.013, 3.005], [9.049, 4.921, 7.013], [4.261, 1.544, 3.955], [9.34, 2.03, 9.446], [9.079, 10.295, 5.832], [7.416, 5.307, 2.49], [1.529, 9.255, 5.819], [11.167, 3.249, 7.941], [9.359, 2.591, 0.919], [2.408, 3.848, 7.839], [6.571, 6.252, 8.004], [2.138, 11.087, 4.066], [4.964, 9.781, 9.872], [6.711, 1.612, 10.179], [4.167, 8.09, 6.397], [0.338, 7.757, 11.055], [9.512, 8.896, 1.214], [6.366, 8.16, 1.747], [2.696, 3.209, 4.915], [1.042, 1.704, 10.514], [3.812, 8.242, 1.018], [7.213, 9.732, 11.225], [7.302, 2.654, 7.712], [10.424, 0.174, 0.291], [4.418, 4.962, 1.797], [6.783, 4.053, 0.218], [0.365, 5.428, 9.585], [3.62, 11.205, 6.271], [4.917, 2.182, 6.74], [5.184, 10.764, 1.472], [0.603, 1.46, 2.478], [1.576, 7.616, 3.183], [5.243, 7.051, 3.977], [2.332, 6.063, 0.491], [10.611, 9.526, 3.856], [0.593, 3.717, 0.907], [8.109, 8.451, 3.507], [6.443, 9.745, 6.387], [2.754, 3.822, 10.596], [5.711, 0.296, 8.051], [9.517, 8.206, 6.986], [6.259, 2.175, 2.076], [10.504, 9.365, 9.507], [6.705, 1.117, 4.972], [1.003, 1.548, 5.339], [5.234, 4.048, 9.037], [5.203, 10.395, 4.211]], "Ta": [[10.95, 7.086, 9.397], [8.259, 6.559, 7.345], [6.11, 4.089, 2.053], [9.217, 3.129, 7.806], [7.771, 9.422, 1.779], [0.945, 6.207, 4.353], [8.156, 2.801, 10.722], [9.781, 10.003, 7.766], [5.708, 2.299, 8.595], [2.281, 2.467, 9.301], [5.536, 0.026, 6.056], [1.141, 3.18, 6.541], [2.472, 8.142, 7.243], [10.885, 9.633, 0.192], [1.712, 11.102, 6.296], [4.598, 3.227, 5.22], [2.342, 4.368, 1.32], [9.435, 8.601, 4.872], [5.373, 8.65, 0.028], [2.237, 1.664, 3.639], [5.746, 0.458, 2.875], [11.168, 1.94, 0.812]], "Zn": [[2.302, 5.647, 9.804], [5.563, 8.642, 5.057], [4.583, 6.924, 2.19], [6.813, 10.791, 9.581], [6.7, 5.438, 9.962], [7.2, 6.575, 3.825], [8.524, 0.794, 5.411], [3.89, 10.883, 8.774], [1.885, 7.803, 1.191], [4.031, 6.423, 5.282], [1.192, 9.537, 3.377], [4.674, 5.649, 8.004]]}}, "run_times": ["melt and quench on the learned potential PET-MAD-S 1.6 (with VASP's single points, to correct its pressure), 6 runs (99 to 101 atoms): 3,902 to 5,579 s each on 4 vCPUs (Intel Xeon).", "r²SCAN+rVV10 relaxation in VASP, 6 runs (99 to 101 atoms): 878 to 1,748 s each on 16 vCPUs (AMD EPYC, Intel Xeon).", "r²SCAN response to a field in VASP, 4 runs (99 to 101 atoms): 1,173 to 4,194 s each on 16 vCPUs (AMD EPYC, Intel Xeon).", "r²SCAN+rVV10 force constants in VASP, 4 runs (99 to 101 atoms): 1,387 to 2,171 s each on 16 vCPUs (AMD EPYC).", "r²SCAN+rVV10 elastic constants in VASP, 6 runs (99 to 101 atoms): 2,450 to 3,135 s each on 16 vCPUs (AMD EPYC, Intel Xeon).", "HSE06 levels in VASP, 4 runs (99 to 101 atoms): 305 to 367 s each on 16 vCPUs (AMD EPYC).", "r²SCAN optical spectrum in VASP, 4 runs (99 to 101 atoms): 902 to 1,400 s each on 16 vCPUs (AMD EPYC, Intel Xeon).", "r²SCAN response to a field in VASP (again, by damped steps, as the Born charges had missed their sum rule) (101 atoms): 3,759 s on 16 vCPUs (Intel Xeon)."]}